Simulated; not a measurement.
{"formula": "LiRhO2", "space_group": "R-3m", "property": "surface energy and band edges", "of": {"face": "(1 0 -1 4)", "termination": "LiRhO2, with LiRhO2 at 2.11 Å beneath it as cut"}, "method": {"name": "r²SCAN on a slab, with HSE06 for the band edges that are marked so", "program": "dft", "known_error": "In our tests on ten faces, ionisation energies were on average 0.4 eV off in HSE06 and 0.8 in r²SCAN, and up to 1.1 and 1.7 too low (MgO), and seven faces' affinities 0.3 and 0.4 eV off on average, and up to 0.9 and 1.2; the surface energy is untested."}, "notes": ["The band edges are the crystal's own, and leave out the face's states in the gap.", "The cut breaks 11.2 Li–O (2.16 Å) and 11.2 Rh–O (2.06 Å) bonds per nm², for the two new faces together.", "The slab is bare and stoichiometric. A learned potential (PET-OMat) chose its cut and starting positions, from which r²SCAN relaxed it, with its middle held. A reconstruction may have been missed.", "The remaining notes are on the crystal's structure and ground state.", "In our tests on compounds of Rh, Ir, Pd, Pt or Au with oxygen or a halogen, the gap in r²SCAN was typically 30 to 50% narrower than HSE06's, which may itself be too wide."], "values": {"surface_energy_J_per_m2": 1.29, "ionisation_energy_eV": 4.47, "electron_affinity_eV": 2.62, "ionisation_energy_hse06_eV": 5.25, "electron_affinity_hse06_eV": 1.89, "gap_at_face_eV": 1.05, "filled_surface_states_above_valence_top_eV": 0.22, "empty_surface_states_below_conduction_bottom_eV": 0.58, "tensile_surface_stress_averaged_over_directions_N_per_m": 1.8, "outer_atoms_move_out_from_slab_middle_A": {"O": -0.04, "Rh": 0.01, "Li": -0.05}}, "structure": {"cell": {"a": 3.04, "c": 14.09}, "sites": [["Li", "3a", 0, 0, 0], ["Rh", "3b", 0, 0, 0.5], ["O", "6c", 0, 0, 0.2434]], "relaxed_in": "r²SCAN", "starting_structure": "a calculated one from the Materials Project", "slab": {"atoms": 40, "thickness_A": 21.1, "surface_cell": {"a": 3.04, "b": 5.86, "gamma": 90.0}}}, "ground_state": {"method": "r²SCAN", "program": "dft", "energy_above_hull_meV_per_atom": 0, "magnetic_order": "none"}, "run_times": {"this_property": ["The learned potential PET-OMat, first guess at the structure, which DFT may not use (4 atoms): 16 s on 4 vCPUs (AMD EPYC).", "The learned potential PET-OMat, screening and relaxations of candidate slabs, 3 runs (at most 128 atoms): from 28 s (1 face) to 3.6 min (12 faces) on 16 vCPUs, summing to 5.5 min.", "r²SCAN relaxation in a fixed cell (24 atoms, 24 k-points, cell with vacuum, 5 steps): 28 s on 4 vCPUs (Intel Xeon Platinum 8259CL).", "r²SCAN single point, 2 runs: 6 s (8 atoms, 168 k-points) and 28 s (24 atoms, 28 k-points, cell with vacuum) on 4 vCPUs (Intel Xeon).", "r²SCAN relaxation in a fixed cell, 5 runs (cell with vacuum): from 7 s (28 atoms, 18 k-points, 6 steps) to 29 s (88 atoms, 9 k-points, 5 steps) on 16 vCPUs (AMD EPYC), summing to 83 s.", "r²SCAN single point, 8 runs: from 7 s (56 atoms, 4 k-points, cell with vacuum) to 1.7 min (44 atoms, 126 k-points, cell with vacuum) on 16 vCPUs, summing to 3.7 min.", "r²SCAN single point, 6 runs: from 6 s (4 atoms, 336 k-points) to 21 s (28 atoms, 28 k-points, cell with vacuum) on 4 vCPUs (Intel Xeon), summing to 67 s.", "r²SCAN single point with band energies, 3 runs (cell with vacuum): from 19 s (40 atoms, 28 k-points, bands at 37 k-points) to 69 s (88 atoms, 12 k-points, bands at 20 k-points) on 16 vCPUs, summing to 1.9 min.", "r²SCAN single point with band energies, 2 runs (4 atoms, bands at 1 k-point): 4 s (256 k-points) and 4 s (196 k-points) on 4 vCPUs (Intel Xeon).", "HSE06 single point with band energies (4 atoms, 256 k-points, bands at 4 k-points): 9 s on 16 vCPUs (AMD EPYC).", "HSE06 single point, 3 runs (cell with vacuum): from 15 s (24 atoms, 12 k-points) to 49 s (56 atoms, 4 k-points) on 16 vCPUs (AMD EPYC), summing to 89 s.", "Together these used 3.9 vCPU-hours.", "These runs were for 4 cuts of its faces together."]}}